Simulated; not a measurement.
{"formula": "PdInGa3", "space_group": "P2_1/m", "property": "optical response and colour of a metal", "method": {"name": "r²SCAN", "program": "dft", "known_error": "In our tests on 21 metals, its reflectance near 633 nm missed the measured one by 4 percentage points in the median, but by 19 to 28 in copper, TiN and AuAl₂, and in an earlier test by 38 in VN."}, "notes": ["The spectrum is that of independent particles, without local fields or spin–orbit coupling. The free electrons' damping isn't calculated, but taken as 0.1 eV. The transitions between bands are smeared by 0.1 eV, and their lifetimes, which would smooth peaks and dips, are left out.", "A reflectance is a flat surface's at normal incidence, and the colour is that of its mirror reflection in daylight. They and ε are means over polarisations. The film is free-standing and has that mean ε, and the sunlight is AM1.5G. The sphere is far smaller than the wavelength, and a value for a range is a mean over photon energy.", "The lowest plasmon is taken as the first energy at which ε₁ rises through zero with an ε₂ under 2, or under 5 if that zero is sharp. The strongest peak of energy loss can lie far higher. Over 8 eV ε₁ often grazes zero, so the plasmon can be many eV wide, and another zero could have counted. Its energy hasn't been tested against measurement."], "values": {"unscreened_plasma_energy_of_free_electrons_eV": 6.05, "least_unscreened_plasma_energy_over_polarisations_eV": 4.37, "polarisation_of_plasmon_and_onset": "in the direction in which the crystal conducts best", "lowest_plasmon_eV": 13.69, "interband_onset_eV": null, "reflectance_percent": {"450 nm": 76, "550 nm": 76, "633 nm": 74, "650 nm": 74}, "permittivity_at_633_nm": {"ε1": -21, "ε2": 33}, "interband_ε2": {"0.5 eV": 99, "0.75 eV": 73, "1 eV": 69, "1.25 eV": 65, "1.5 eV": 50, "2 eV": 32, "3 eV": 12, "5 eV": 5.1}, "plasmonic_quality_−ε1/ε2_at_633_nm": 0.65, "colour_CIELAB": {"L*": 90, "a*": -1, "b*": 0, "C*": 1}, "sunlight_absorbed_by_an_opaque_piece_percent": 24, "daylight_through_a_10_nm_film_percent": 12, "width_of_hyperbolic_range_eV": 0.0, "absorption_of_a_small_sphere_in_water_um2_per_um3": {"400 to 700 nm": 8.2, "700 to 1350 nm": 2.2}, "mean_interband_ε2_from_800_to_2500_nm": 69}, "structure": {"cell": {"a": 6.325, "b": 3.832, "c": 8.085, "beta": 110.88}, "sites": [["Pd", "2e", -0.0014, 0.25, 0.2497], ["In", "2e", 0.3512, 0.25, 0.8429], ["Ga", "2e", 0.4227, 0.25, 0.3474], ["Ga", "2e", 0.8336, 0.25, 0.9012], ["Ga", "2e", 0.8527, 0.25, 0.5165]], "relaxed_in": "r²SCAN", "starting_structure": "a calculated one from the Alexandria database"}, "ground_state": {"method": "r²SCAN", "program": "dft", "energy_above_hull_meV_per_atom": 54, "magnetic_order": "none"}, "notes_on_the_results": {"notes": ["The free electrons' plasma energy is 6.05 eV (7.2 along b, 6.2 at 7° from a and 4.4 nearly perpendicular to the ab plane). The plasmon is given for light polarised in the direction in which the crystal conducts best. With the transitions between bands, the lowest plasmon lies at 13.69 eV, where that polarisation's ε₁ rises through zero and ε₂, with the free electrons' part, is 0.50.", "For light polarised in the direction in which the crystal conducts best, the ε₂ of the transitions between bands is already over 1 at 0.3 eV, the lowest energy that is looked at, so no onset is given. A clear window, in which it stays under 1 just above the plasmon, is looked for only where the plasmon lies under 5 eV.", "At 633 nm, depending on the polarisation, the reflectance runs from 69 to 78%, a contrast of 9 points.", "The absorption of a small sphere of it in water has no strong, clear peak between 0.5 and 5 eV, but rises to 94 μm² per μm³ by 5 eV. The sphere's plasmon needs ε₁ near −3.5 and a small ε₂.", "From 0.58 eV to 1.20 eV, ε₁ is negative for one polarisation and positive for another. But to count as hyperbolic it has to be larger in size than ε₂ in both, and no such range is 0.05 eV wide. Within that stretch it comes nearest at 0.76 eV, where ε is −75 + 75i along b and 19 + 80i at 33° from c."]}, "run_times": {"this_property": ["r²SCAN single point with independent-particle optics (10 atoms, 324 k-points, 136 bands, k·p interpolation between the k-points): 3.1 min on 4 vCPUs (AMD EPYC)."]}}